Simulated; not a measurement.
{"material": "amorphous SiO₂/largely crystalline HfO₂ with an oxide layer of 75% Ag and 25% Mo", "family": "dipole layers between amorphous silica and largely crystalline hafnia", "design": {"dopant": "Mo", "codopant": "Ag", "share": 75}, "added_cations_1e14_per_cm2": {"Ag": 5.44, "Mo": 1.81}, "method": "Learned potentials made this structure. NEP89 quenched the two films, and PET-MAD relaxed them, and then, with every mass set to 25 u, melted the middle of the stack at 5000 K, held it at 3200 K for 4.5 ps, cooled it to 1400 K in 9 ps and then to 100 K, and relaxed it. r²SCAN at 500 eV (PAW, Γ point, dipole correction) then relaxed it for up to 12 steps, towards 0.12 eV/Å. Atoms tagged 0 stayed where the potentials put them, and those tagged 2 moved as one body. The undoped stacks' and crystalline oxides' values were calculated beforehand in the DFT code, with the same PAW files. A threshold shift is the vacuum step of a blank, which is the same stack with a layer of HfO₂, less this stack's.", "check_against_measurements": "This method missed its check: for six elements, differences between mean shifts were 0.32 V off, where 0.25 was allowed and predicting no change gives 0.44. That supports a large change's direction, and not its size. The other quantities are unchecked. No measured shift was compared for Ag. No measured shift was compared for Mo.", "limits": "There is no silicon channel, gate metal or fixed charge, and the layer was put at the interface by hand. The potentials have no explicit long-range electrostatics. PET-MAD's energies favour large dipoles more than r²SCAN's do, so it probably exaggerates differences between layers. The slab's free faces can set its gap. The melt's height is fixed by an assumed volume for each oxide, which the added thickness mostly repeats.", "note": "This is one small glass. Its step scatters from glass to glass by 0.6 to 1.2 V, depending on the layer, so only the mean of many is a prediction. A state's shares are as the DFT code divides it among the atoms, and another division would give other shares.", "zero_of_the_shifts": "The blank only adds HfO₂ to HfO₂, which should shift nothing, yet its vacuum step lies 0.26 ± 0.05 V from that of the stack with no layer, for an unknown cause. So the zero of these shifts is unsure by about that much, and those from the blank were mostly more negative than the measured ones.", "threshold_shift_of_all_cells_V": {"mean": -0.892, "standard_error": 0.084, "cells": 124, "mean_from_the_stack_with_no_layer": -0.617}, "r2SCAN": {"vacuum_step_hafnia_less_silica_eV": -1.855, "slab_gap_eV": 0.542, "highest_filled_state_shares": {"O": 0.93, "Si": 0.06, "Hf": 0.0, "Ag": 0.01, "Mo": 0.0}, "lowest_empty_state_shares": {"O": 0.37, "Si": 0.02, "Hf": 0.02, "Ag": 0.03, "Mo": 0.56}, "threshold_shift_V": -0.05, "largest_force_left_eV_per_angstrom": 0.076, "dopants": {"Ag": {"effective_coordination_number": 3.44, "oxygen_bond_angstrom": 2.332, "share_of_its_oxygens_on_Si": 0.62, "share_of_its_oxygens_on_Hf": 0.62}, "Mo": {"effective_coordination_number": 4.15, "oxygen_bond_angstrom": 1.806, "share_of_its_oxygens_on_Si": 0.33, "share_of_its_oxygens_on_Hf": 0.33}}, "Si_O_Si_bridges": 39, "oxygens_on_one_Si": 17, "O_O_bonds": 0}, "structure_from_the_learned_potentials": {"cell_angstrom": [10.5, 10.5, 29.0], "elements": "O O O O O Si O Si O O O O Si O Si O Si O Si O O O O Si O Si Si Si O Si O O O Si O Si Si O Si Si O O Si O O Si O Si O O O O O O O Si Si O O O O Si O O O O O O Si O O Si O Hf O O O O Hf Hf O O Hf O O Hf O O Hf O Hf O O O O O Hf O Hf O O O O O O O Hf O O O Hf Hf Hf O O Hf O Hf Hf O O O Hf Hf Hf O O O O O O Hf Hf Hf O O Hf O O O O O O Hf O Ag O Ag Mo Ag O Mo O Ag Ag O O O O Ag O", "tags": "00010111010101100110000000010110111000000010110111001100010111111011110112222121121122112121222212112222122121122112121222111122211211121111121211111111111111111", "positions_angstrom": [[1.98, 3.914, 7.976], [7.871, 2.614, 8.094], [5.545, 5.747, 6.598], [4.505, 7.953, 10.16], [4.013, 0.08, 6.017], [3.48, 3.238, 12.156], [6.334, 3.894, 10.652], [1.3, 5.442, 11.609], [9.98, 6.447, 5.216], [8.093, 2.163, 15.526], [4.756, 4.007, 8.365], [6.821, 9.18, 10.255], [0.583, 4.335, 8.705], [8.759, 0.559, 13.534], [3.365, 6.786, 10.004], [0.914, 9.46, 8.955], [7.845, 2.907, 6.478], [2.256, 4.315, 12.345], [2.001, 0.093, 9.595], [8.814, 4.104, 5.957], [8.344, 1.584, 5.643], [6.611, 7.559, 8.275], [1.002, 4.284, 5.562], [5.262, 9.753, 6.634], [1.362, 9.98, 6.441], [8.335, 0.04, 6.165], [10.143, 5.045, 6.056], [3.47, 2.577, 16.288], [5.351, 8.254, 6.01], [5.395, 0.238, 15.326], [3.929, 2.637, 17.874], [2.798, 0.661, 8.269], [10.414, 5.732, 12.444], [7.686, 1.675, 14.037], [7.46, 2.842, 12.931], [9.176, 7.733, 5.854], [5.084, 4.227, 6.796], [10.095, 8.07, 7.151], [2.203, 3.553, 6.388], [0.196, 9.522, 7.506], [6.27, 3.27, 6.228], [4.989, 9.603, 8.221], [6.501, 3.985, 12.283], [9.394, 0.018, 7.42], [4.931, 3.757, 12.827], [4.842, 4.098, 9.95], [2.123, 1.965, 6.083], [1.25, 8.33, 17.187], [6.207, 0.974, 14.15], [3.862, 2.963, 10.596], [6.756, 10.362, 6.505], [8.835, 9.25, 5.236], [5.195, 9.193, 14.941], [3.683, 5.263, 18.024], [10.26, 2.956, 8.878], [2.582, 0.539, 6.67], [6.294, 7.138, 6.727], [2.804, 10.057, 10.948], [7.734, 7.048, 6.046], [2.228, 6.776, 11.324], [7.435, 5.343, 12.608], [1.954, 0.616, 11.97], [2.876, 1.792, 12.673], [0.226, 7.194, 17.749], [1.187, 1.174, 10.577], [10.331, 5.324, 7.658], [8.708, 1.082, 10.241], [0.77, 4.885, 10.186], [8.963, 2.097, 9.135], [4.287, 5.496, 10.466], [3.7, 4.014, 5.979], [5.72, 8.572, 9.287], [3.208, 0.126, 18.636], [1.74, 7.352, 22.256], [5.238, 0.669, 23.784], [10.49, 0.982, 21.958], [5.237, 3.476, 23.722], [9.456, 7.918, 13.546], [8.741, 2.102, 22.252], [6.633, 8.154, 15.927], [8.227, 10.101, 18.74], [1.738, 0.669, 23.779], [7.183, 8.716, 19.602], [1.89, 2.295, 16.387], [5.242, 8.729, 23.73], [5.241, 7.353, 22.261], [10.298, 0.593, 16.073], [10.085, 1.937, 18.173], [3.491, 10.018, 23.356], [2.811, 8.048, 17.661], [10.492, 10.02, 23.354], [6.968, 1.984, 18.183], [3.49, 0.984, 21.964], [8.741, 5.917, 23.782], [5.236, 5.916, 23.784], [6.994, 8.761, 21.779], [3.356, 3.91, 19.544], [10.49, 6.236, 21.962], [10.434, 3.305, 19.658], [1.756, 2.212, 19.758], [1.739, 5.916, 23.777], [3.49, 6.236, 21.962], [1.736, 3.476, 23.717], [6.99, 6.237, 21.969], [6.986, 4.804, 18.17], [3.484, 3.506, 21.767], [10.488, 4.765, 23.346], [8.814, 7.468, 20.148], [10.49, 8.756, 21.776], [9.482, 4.915, 19.102], [5.505, 6.076, 18.424], [3.486, 4.766, 23.348], [5.239, 2.102, 22.255], [6.88, 7.696, 17.914], [1.1, 10.332, 13.112], [6.991, 10.019, 23.36], [5.22, 2.175, 20.113], [1.739, 2.101, 22.248], [5.171, 0.962, 18.483], [1.743, 8.727, 23.725], [8.739, 3.478, 23.72], [10.485, 3.507, 21.763], [8.425, 0.744, 17.047], [1.379, 1.038, 17.913], [10.099, 9.771, 14.587], [9.515, 5.201, 14.845], [6.988, 3.51, 21.769], [6.99, 0.987, 21.97], [8.742, 8.728, 23.734], [3.37, 6.607, 14.458], [5.092, 6.667, 16.462], [6.988, 4.767, 23.353], [6.898, 3.405, 19.604], [3.451, 8.736, 19.488], [5.427, 9.822, 19.547], [8.745, 0.67, 23.781], [0.121, 6.502, 19.546], [0.98, 8.632, 15.624], [5.098, 7.438, 19.956], [0.834, 9.657, 18.085], [8.662, 2.503, 20.24], [3.499, 8.76, 21.774], [8.304, 9.451, 15.811], [8.741, 7.355, 22.262], [2.637, 6.72, 8.634], [8.992, 9.232, 9.854], [3.875, 3.927, 15.5], [10.066, 10.015, 20.0], [8.868, 6.209, 13.58], [7.452, 10.105, 12.026], [1.503, 4.822, 19.722], [3.405, 5.722, 15.928], [5.188, 4.683, 19.955], [2.275, 8.208, 13.246], [8.77, 5.194, 16.914], [1.746, 5.582, 16.272], [1.807, 7.625, 20.162], [4.142, 1.209, 15.716], [6.184, 0.077, 16.776], [10.366, 3.131, 15.543], [7.502, 6.849, 14.759]]}, "structure_after_r2SCAN": {"cell_angstrom": [10.5, 10.5, 29.0], "elements": "O O O O O Si O Si O O O O Si O Si O Si O Si O O O O Si O Si Si Si O Si O O O Si O Si Si O Si Si O O Si O O Si O Si O O O O O O O Si Si O O O O Si O O O O O O Si O O Si O Hf O O O O Hf Hf O O Hf O O Hf O O Hf O Hf O O O O O Hf O Hf O O O O O O O Hf O O O Hf Hf Hf O O Hf O Hf Hf O O O Hf Hf Hf O O O O O O Hf Hf Hf O O Hf O O O O O O Hf O Ag O Ag Mo Ag O Mo O Ag Ag O O O O Ag O", "tags": "00010111010101100110000000010110111000000010110111001100010111111011110112222121121122112121222212112222122121122112121222111122211211121111121211111111111111111", "positions_angstrom": [[1.98, 3.914, 7.976], [7.871, 2.614, 8.094], [5.545, 5.747, 6.598], [4.59, 7.988, 10.231], [4.013, 0.08, 6.017], [3.478, 3.305, 12.122], [6.326, 3.954, 10.554], [1.336, 5.524, 11.554], [9.98, 6.447, 5.216], [7.98, 2.233, 15.366], [4.756, 4.007, 8.365], [6.901, 9.231, 10.162], [0.583, 4.335, 8.705], [8.715, 0.648, 13.407], [3.392, 6.883, 9.97], [0.914, 9.46, 8.955], [7.845, 2.907, 6.478], [2.25, 4.378, 12.318], [1.999, 0.094, 9.574], [8.814, 4.104, 5.957], [8.344, 1.584, 5.643], [6.611, 7.559, 8.275], [1.002, 4.284, 5.562], [5.262, 9.753, 6.634], [1.362, 9.98, 6.441], [8.335, 0.04, 6.165], [10.143, 5.045, 6.056], [3.303, 2.545, 15.963], [5.351, 8.254, 6.01], [5.259, 0.248, 15.017], [3.786, 2.646, 17.525], [2.798, 0.661, 8.269], [10.427, 5.82, 12.351], [7.612, 1.745, 13.869], [7.478, 2.94, 12.795], [9.176, 7.733, 5.854], [5.084, 4.227, 6.796], [10.095, 8.07, 7.151], [2.203, 3.553, 6.388], [0.196, 9.522, 7.506], [6.27, 3.27, 6.228], [4.989, 9.603, 8.221], [6.5, 4.068, 12.166], [9.394, 0.018, 7.42], [4.955, 3.815, 12.74], [4.81, 4.147, 9.924], [2.123, 1.965, 6.083], [1.239, 8.277, 16.87], [6.12, 1.064, 13.93], [3.836, 3.009, 10.569], [6.756, 10.362, 6.505], [8.835, 9.25, 5.236], [5.094, 9.213, 14.564], [3.432, 5.204, 17.599], [10.26, 2.956, 8.878], [2.582, 0.539, 6.67], [6.294, 7.138, 6.727], [2.801, 10.095, 10.947], [7.734, 7.048, 6.046], [2.235, 6.863, 11.278], [7.428, 5.435, 12.445], [1.945, 0.703, 11.907], [2.862, 1.86, 12.638], [0.212, 7.112, 17.354], [1.202, 1.225, 10.506], [10.331, 5.324, 7.658], [8.715, 1.113, 10.264], [0.798, 4.921, 10.161], [8.951, 2.124, 9.154], [4.238, 5.537, 10.431], [3.7, 4.014, 5.979], [5.752, 8.59, 9.276], [2.999, 0.195, 18.335], [1.495, 7.378, 21.923], [4.992, 0.695, 23.451], [10.244, 1.008, 21.625], [4.991, 3.502, 23.389], [9.412, 7.989, 13.38], [8.495, 2.128, 21.918], [6.572, 8.24, 15.646], [7.985, 10.105, 18.487], [1.492, 0.695, 23.446], [6.938, 8.694, 19.291], [1.721, 2.294, 16.081], [4.996, 8.755, 23.397], [4.995, 7.379, 21.928], [10.206, 0.594, 15.887], [9.849, 1.886, 17.924], [3.245, 10.044, 23.023], [2.782, 8.088, 17.427], [10.246, 10.046, 23.021], [6.765, 2.007, 17.872], [3.244, 1.009, 21.631], [8.495, 5.943, 23.448], [4.99, 5.941, 23.451], [6.748, 8.787, 21.446], [3.106, 3.929, 19.158], [10.244, 6.261, 21.629], [10.199, 3.333, 19.327], [1.536, 2.262, 19.412], [1.493, 5.942, 23.444], [3.244, 6.262, 21.628], [1.491, 3.502, 23.384], [6.744, 6.263, 21.636], [6.656, 4.843, 17.853], [3.238, 3.532, 21.434], [10.242, 4.791, 23.013], [8.588, 7.47, 19.803], [10.244, 8.782, 21.443], [9.277, 4.918, 18.663], [5.162, 6.102, 18.098], [3.24, 4.792, 23.015], [4.993, 2.128, 21.922], [6.604, 7.713, 17.599], [1.045, 10.442, 13.01], [6.746, 10.045, 23.027], [5.0, 2.193, 19.779], [1.493, 2.127, 21.915], [4.969, 0.974, 18.149], [1.497, 8.753, 23.392], [8.493, 3.504, 23.387], [10.239, 3.533, 21.43], [8.279, 0.772, 16.832], [1.14, 0.998, 17.558], [10.065, 9.797, 14.353], [9.455, 5.171, 14.652], [6.742, 3.536, 21.436], [6.744, 1.013, 21.637], [8.496, 8.754, 23.4], [3.846, 6.338, 13.697], [4.948, 6.686, 16.06], [6.742, 4.793, 23.02], [6.639, 3.439, 19.277], [3.246, 8.827, 19.225], [5.205, 9.858, 19.24], [8.499, 0.696, 23.448], [-0.083, 6.506, 19.157], [1.033, 8.738, 15.334], [4.875, 7.47, 19.661], [0.728, 9.579, 17.788], [8.414, 2.571, 19.918], [3.253, 8.786, 21.441], [8.21, 9.491, 15.584], [8.495, 7.381, 21.928], [2.701, 6.925, 8.596], [9.093, 9.193, 9.896], [3.695, 3.829, 15.092], [9.931, 9.943, 19.609], [8.861, 6.255, 13.42], [7.474, 10.138, 11.924], [1.264, 4.858, 19.406], [3.536, 5.726, 15.259], [4.899, 4.726, 19.638], [2.693, 8.346, 13.137], [8.326, 4.746, 16.474], [1.912, 6.138, 15.488], [1.56, 7.655, 19.84], [3.965, 1.146, 15.434], [6.023, 0.044, 16.474], [10.348, 3.1, 15.054], [7.503, 6.879, 14.619]]}, "run_times": ["melt and quench of 2 cells with the learned potential PET-MAD, 64 runs (161 atoms): 1,907 to 6,423 s each on 4 vCPUs (AMD EPYC, Intel Xeon).", "r²SCAN relaxation, 124 runs (161 atoms): 119 to 1,151 s each on 16 vCPUs (AMD EPYC, Intel Xeon).", "HSE06 single point, 4 runs (161 atoms): 482 to 932 s each on 16 vCPUs (AMD EPYC, Intel Xeon)."]}